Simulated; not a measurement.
{"formula": "Zr7P4", "space_group": "C2/m", "property": "phonon-limited electrical resistivity", "method": {"name": "Harmonic phonons and their coupling to the electrons by linear response in PBEsol, without spin–orbit coupling, and then the Boltzmann equation, whose result our own script scales to the converged plasma energy", "program": "dft", "known_error": "In our tests on 16 compounds, which were without spin–orbit coupling, it gave 0.45 to 1.6 times the measured resistivities, and typically 0.75 times."}, "notes": ["The mesh of phonons stands for a supercell 12 Å wide. The electrons' smearing of 0.4 eV, with which the phonons were calculated, can hide a weak charge-density wave. For the sums over the Fermi surface, the phonons and their coupling were interpolated onto a much denser mesh.", "The resistivity that is given without an axis is the inverse of the conductivity's mean over directions, the mean free path is a mean too, and the plasma energy a root mean square.", "In our tests on 19 superconductors, which were without spin–orbit coupling, λ in PBEsol missed the value inferred from experiment by a factor of 1.4 on average.", "It's in PBEsol since the DFT code's linear response in r²SCAN, as we've set it up, could have outlasted the time that we give a run."], "caution": "Some of these results are doubtful; see the notes after them.", "values": {"resistivity_300K_microohm_cm": 110, "principal_resistivity_300K_microohm_cm": [76, 130, 160], "directions_of_principal_resistivity": ["along b", "at 2° to c", "at 17° to a"], "resistivity_rise_300K_percent_per_K": 0.37, "resistivity_77K_microohm_cm": 15, "resistivity_of_8nm_wire_along_best_of_three_axes_300K_microohm_cm": 96, "current_weighted_mean_free_path_300K_nm": 2.9, "drude_lifetime_300K_fs": 11, "electronic_thermal_conductivity_by_wiedemann_franz_300K_W_per_m_K": 6.7, "plasma_energy_eV": 2.0, "principal_plasma_energy_eV": [1.7, 1.9, 2.4], "directions_of_principal_plasma_energy": ["at 17° to a", "at 2° to c", "along b"], "root_mean_square_fermi_speed_1e6_m_per_s": 0.22, "states_of_both_spins_at_fermi_level_per_eV_per_atom": 0.59, "electron_phonon_coupling_lambda": 0.38, "transport_electron_phonon_coupling": 0.39, "phonon_energy_below_which_half_of_the_transport_coupling_lies_meV": 19, "phonon_energy_below_which_half_of_the_resistivity_at_77K_lies_meV": 16}, "structure": {"cell": {"a": 15.841, "b": 3.627, "c": 14.821, "beta": 104.94}, "sites": [["Zr", "2a", 0, 0, 0], ["Zr", "2d", 0, 0.5, 0.5], ["Zr", "4i", 0.0042, 0, 0.6669], ["Zr", "4i", 0.1767, 0, 0.5421], ["Zr", "4i", 0.1951, 0, 0.3102], ["Zr", "4i", 0.2046, 0, 0.7964], ["Zr", "4i", 0.3402, 0, 0.03], ["Zr", "4i", 0.4315, 0, 0.8334], ["P", "4i", 0.0628, 0, 0.8526], ["P", "4i", 0.1777, 0, 0.1112], ["P", "4i", 0.3693, 0, 0.3406], ["P", "4i", 0.3741, 0, 0.6008]], "relaxed_in": "r²SCAN", "starting_structure": "a calculated one from the Materials Project"}, "ground_state": {"method": "r²SCAN", "program": "dft", "energy_above_hull_meV_per_atom": 0, "magnetic_order": "none"}, "notes_on_the_results": {"notes": ["The values aren't for the structure given, but for the one to which it relaxes again in PBEsol, where its volume is 3.1% smaller.", "In μΩ cm, the resistivity is 1207 times the transport coupling, λ_tr, over the square of the plasma energy in eV, times 0.94 for how fully 300 K excites the phonons, and times 1.02 for the rest: the current favours the states that scatter least, and the bands change within kT of the Fermi level. The rise with temperature and the value at 77 K are by Ziman's formula, which at 77 K lay 10 to 80% above the full Boltzmann equation in our tests.", "The mean free path is so short that a real crystal's resistivity would begin to saturate, below the value given. The wire is a square one along b, the best of three directions at right angles, whose walls scatter every electron diffusely. Wires in other directions may differ: in our two tests on cubic metals, they gave up to 7% more in NiAl, and about twice as much in ReO₃.", "The mean free path isn't scaled to the converged plasma energy, and its convergence with the mesh for the Fermi surface wasn't checked. With an eighth of the points on the mesh for the Fermi surface, the resistivity comes out within 1%, and the wire's differs by 1%. The full mesh's density of states is within 3% of the converged one. The phonons' own mesh wasn't refined. The phonons were calculated directly at none of the wavevectors that would double the primitive cell, so an instability there could be missed."]}, "run_times": {"this_property": ["PBEsol single point (22 atoms, 40 k-points): 12 s on 4 vCPUs (AMD EPYC).", "PBEsol single point (22 atoms, 300 k-points): 16 s on 16 vCPUs (AMD EPYC).", "PBEsol relaxation (22 atoms, 90 k-points, 5 steps): 15 s on 16 vCPUs (AMD EPYC).", "PBEsol DFPT electron–phonon coupling with its ground state, Boltzmann resistivity and Eliashberg equations (22 atoms, 135 k-points, 5-point q-mesh, 2,560-point fine k- and q-mesh): 3.9 h on 60 vCPUs (Intel Xeon).", "Together these used 232 vCPU-hours."]}}